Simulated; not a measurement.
{"formula": "Rb3Ac2BiS6", "space_group": "C2/m", "property": "orbital make-up of the electronic states", "method": {"name": "r²SCAN+rVV10, with Löwdin's projections of the states", "program": "our DFT code", "known_error": "In our tests on 61 crystals, our DFT code and VASP agreed within 0.05 eV on a centre and 1 point on a share nine times in ten, but another choice of orbitals often changes a share by 10 to 60% of itself, and typically moves a centre by 0.1 eV, or by 0.3 for an early metal's d and 0.7 for a metal's p."}, "notes": ["Our DFT code projects the states on free atoms' orbitals, made orthogonal by Löwdin's method, and our own script averages over energy, so counts and shares are approximate.", "A shell's centre is the mean energy of the middle 80% of its filled states, over all its element's atoms, and its marks are the means around their 10% and 90% points. Its count includes its share of the bonds, so a formally empty shell has one too.", "Energies are from the valence-band top, and states are counted down to −12 eV, or −17 for Rb 4p, Bi 6s, Bi 6p, Ac 6d and S 3p. A shell may have gaps between its marks, so its centre is a mean and needn't be a level. Weight in a distant band can pull a mark far out, and the centre too.", "The shares of the highest filled and the lowest empty state are means over any states that are degenerate with them. Those within 0.3 eV can differ, since a flatter band nearby can outweigh that state.", "The rest of the states lies in shells that aren't named, such as most elements' outer s, or in no orbital, as between the atoms. Most metals' empty p shells aren't projected on, so their neighbours' counts and shares take in part of that weight.", "The d shell of Ac is wide enough to take in part of the neighbours' states, so its weight in the filled states can be too high.", "The f shell of Ac is empty in the free atom, so its count is mixed in from other states, and its weight in the filled states depends much on the projection.", "These states are calculated without spin–orbit coupling, which would split Bi 6p and Rb 4p.", "The remaining notes are on the crystal's structure and ground state.", "Without spin–orbit coupling, the gap in r²SCAN+rVV10 of a compound of Pb, Bi or Po can be far wider than the real one, as it is in PbTe and Bi₂Te₃.", "With spin–orbit coupling a gap in r²SCAN+rVV10 is usually too narrow, so it needn't be nearer the real one than the gap without."], "structure": {"cell": {"a": 7.508, "b": 13.004, "c": 8.04, "beta": 108.14}, "sites": [["Rb", "2a", 0, 0, 0], ["Rb", "4g", 0, 0.3337, 0], ["Bi", "2d", 0, 0.5, 0.5], ["Ac", "4h", 0, 0.1667, 0.5], ["S", "4i", 0.2467, 0, 0.7055], ["S", "8j", 0.2295, 0.3391, 0.7059]], "relaxed_in": "r²SCAN+rVV10", "starting_structure": "a calculated one from the Alexandria database"}, "values": {"filled_shells": {"Rb 4p": {"electrons_per_atom": 6.0, "centre_eV": -9.88, "lower_mark_eV": -10.3, "upper_mark_eV": -9.7}, "Bi 6s": {"electrons_per_atom": 2.0, "centre_eV": -9.14, "lower_mark_eV": -11.8, "upper_mark_eV": -2.3}, "Bi 6p": {"electrons_per_atom": 2.1, "centre_eV": null, "lower_mark_eV": null, "upper_mark_eV": -2.1}, "Ac 6d": {"electrons_per_atom": 1.8, "centre_eV": null, "lower_mark_eV": null, "upper_mark_eV": -0.6}, "Ac 5f": {"electrons_per_atom": 0.5, "centre_eV": -2.28, "lower_mark_eV": -10.5, "upper_mark_eV": -0.2}, "S 3p": {"electrons_per_atom": 4.9, "centre_eV": -1.03, "lower_mark_eV": -2.5, "upper_mark_eV": -0.3}}, "shares_within_0.3_eV_of_the_valence_band_top_percent": {"S 3p": 77, "Bi 6s": 10, "Ac 6d": 6, "Ac 5f": 4, "the rest": 3}, "shares_within_0.3_eV_of_the_conduction_band_bottom_percent": {"Ac 6d": 58, "Bi 6p": 8, "S 3p": 7, "Ac 5f": 2, "the rest": 25}, "shares_of_the_highest_filled_state_percent": {"S 3p": 77, "Bi 6s": 11, "Ac 5f": 5, "Ac 6d": 5, "the rest": 2}, "shares_of_the_lowest_empty_state_percent": {"Ac 6d": 66, "S 3p": 7, "the rest": 27}}, "ground_state": {"method": "r²SCAN+rVV10", "program": "our DFT code", "energy_above_hull_meV_per_atom": 3, "magnetic_order": "none"}, "notes_on_the_results": {"notes": ["Part of Bi 6p lies far down, among the s bands, which pull its lower mark down to −9.9 eV, and can pull its centre too, which comes out at −3.15 eV, so neither is given as a value.", "Part of Ac 6d lies far down, among the s bands, which pull its lower mark down to −11.2 eV, and can pull its centre too, which comes out at −3.15 eV, so neither is given as a value.", "The highest energy at which Rb 4p holds most of the states is −9.45 eV, and the next band begins 0.60 eV above that."]}, "run_times": {"this_property": ["Our DFT code, r²SCAN+rVV10 single point with density of states (12 atoms, 4×4×4 k-mesh, 648-point k-mesh for the density of states): 59 s on 16 vCPUs (Intel Xeon)."]}}